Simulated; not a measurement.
{"formula": "V12Ga3Sb", "space_group": "Pmmm", "property": "Mössbauer parameters", "of": {"nucleus": "121Sb"}, "method": {"name": "r²SCAN", "program": "dft", "known_error": "In our tests its isomer shifts missed 16 measured ones by 0.5 mm/s on average, and its quadrupole couplings missed 83 measured ones of various elements, three of them Sb's, by 10% in the median."}, "notes": ["The parameters are for atoms at rest. Velocities are for the γ ray of 37.13 keV. The coupling is eQVzz, for the ground level's tabulated quadrupole moment Q of −543 mb (Stone, IAEA, INDC(NDS)-0833, 2021).", "The hyperfine field rests on the calculated magnetic order, leaves out its orbital and dipolar parts, and isn't given as a value. At Sb in Pd₂MnSb it was 15% too large (Phys. Rev. C 13, OSTI 7362589).", "The isomer shift is against InSb, from the density at the nucleus by a straight line that is fitted to the measured shifts of 16 sites. In our tests that line put InSb itself at +0.47 mm/s, and not at zero. How well it ranks similar crystals hasn't been tested.", "Spin–orbit coupling is left out, which can move the gradients at and beside Sb. In our tests it moved some heavy elements' by next to nothing, and Bi's in Bi₂Se₃ by over half.", "The gradients are those of the magnetic state, whose order, uneven filling of the orbitals or slight distortion can give a site a gradient or an asymmetry that the structure's symmetry forbids.", "The remaining notes are on the crystal's structure and ground state.", "r²SCAN can give a metal moments that are too large, or that the real one lacks, and can choose the wrong order."], "caution": "The crystal's structure or ground state is in some doubt; see the notes after the results.", "values": {"sites": {"Sb": {"isomer_shift_mm_per_s": 3.31, "quadrupole_coupling_mm_per_s": -1.2, "Vzz_1e21_V_per_m2": 2.74, "asymmetry": 0.23, "Vzz_axis": "along c", "contact_hyperfine_field_T": null}}}, "structure": {"cell": {"a": 4.808, "b": 4.836, "c": 9.642}, "sites": [["V", "2i", 0.2545, 0, 0], ["V", "2j", 0.237, 0, 0.5], ["V", "2r", 0, 0.5, 0.1212], ["V", "2r", 0, 0.5, 0.3639], ["V", "4v", 0.5, 0.2464, 0.2427], ["Ga", "1f", 0.5, 0.5, 0], ["Ga", "2q", 0, 0, 0.2495], ["Sb", "1h", 0.5, 0.5, 0.5]], "relaxed_in": "r²SCAN", "starting_structure": "a calculated one from the Alexandria database"}, "ground_state": {"method": "r²SCAN", "program": "dft", "energy_above_hull_meV_per_atom": 41, "magnetic_order": "antiferromagnetic"}, "notes_on_the_results": {"notes": ["At Sb the calculation gives a contact hyperfine field of zero.", "By Löwdin's projections, Sb's valence shell holds 1.46 s and 3.82 p electrons, of which the p orbital along the axis of Vzz holds 1.26 electrons, and the two across it 1.28 each on average. These counts move charge from anions to cations, so they compare only between sites with like neighbours, and to about 0.03 electron. In our tests an imbalance of under 0.2 electron followed the gradient poorly. In a few test crystals an s electron was worth about −19 mm/s of shift, and a p electron +1.", "The remaining notes are on the crystal's structure and ground state.", "In its magnetic order, a distortion shifts atoms by up to 0.03 Å, which is averaged out in the structure that is given."]}, "run_times": {"this_property": ["r²SCAN single point with electric field gradients, 2 runs (32 atoms, spin-polarised): 2.5 min (108 k-points) and 3.9 min (224 k-points) on 16 vCPUs (AMD EPYC).", "r²SCAN single point (32 atoms, 216 k-points, spin-polarised): 4.6 min on 16 vCPUs (AMD EPYC).", "Together these used 2.9 vCPU-hours."]}}